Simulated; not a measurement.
{"material": "A free film of α-PbO₂-type (Pbcn) SnO2 with (110) faces, 4 layers of cations thick, at its crystal's own lattice, bare", "series": ["A free film of a compound in the phase α-PbO₂-type (Pbcn) with (110) faces, 4 layers of cations thick, at its crystal's own lattice, bare. What changes is the compound.", "A free film of SnO2, about 1.5 nm thick, at its crystal's own lattice, bare. What changes is the phase and its face.", "A free film of α-PbO₂-type (Pbcn) SnO2 with (110) faces, at its crystal's own lattice, bare. What changes is the thickness.", "A free film of α-PbO₂-type (Pbcn) SnO2 with (110) faces, 4 layers of cations thick, at its crystal's own lattice, with both faces ended alike. What changes is the ending."], "method": "Plane-wave PAW DFT in VASP 6.6.1, with static nuclei and a 600 eV cutoff, on a neutral periodic film of Sn16O32 with 14 Å of vacuum and a dipole correction. It was cut from the crystal's r²SCAN+rVV10 structure (indexed on a cell of 4.724, 5.730 and 5.230 Å at 90.0°, 90.0° and 90.0°), with a face of 5.230 × 7.427 Å at 90.0°. Energies are on a 2×2 k-mesh that is shifted off Γ. Levels are on a 4×2 one with Γ, which can miss a band's edge, and so are HSE06's energies, as differences from r²SCAN+rVV10's. One-shot HSE06 is HSE06's energy and levels on r²SCAN+rVV10's orbitals, without self-consistency. There is no vibrational energy, substrate or electrode. The learned potential PET-MAD, with an electrostatic term of ours, relaxed 393 arrangements of a face on 2 cuts of the crystal, with the inside held, and then 15 whole films. With its steps, r²SCAN+rVV10 relaxed 1 structure. No larger cell was searched, and no other phase unless the film fell into it. Every atom was free, with no symmetry. The other functionals' values are single points on that structure and on its crystal's. By our own marks, a film keeps its phase if at most a twentieth of its middle layers' bonds break, as few are new, and as vectors they lie within 0.35 Å of the crystal's on average. A bond that moves by over 1.2 Å counts as broken.", "known_errors": ["r²SCAN+rVV10's bare surface energies, as means over Wulff shapes, against 17 measured on oxides, nearly all by calorimetry on powders: 28% off on average (our mark is 25%), and 7 are too large in size; the changes between them are 79% off (mark 50%), and 37 of 49 go the right way. This missed our marks. The measurements disagree too: monoclinic ZrO2 has 3.45 J/m² by its heat of solution (Radha et al., 2009), and 1.93 by that of adsorbing water (Drazin and Castro, 2015).", "r²SCAN+rVV10's shifts of the outer atoms, against 18 from diffraction on TiO2, Al2O3, MgO and ZnO: 64% off on average (our mark is 40%), and 12 are too large in size; 16 of 18 have the right sign. This missed our marks.", "The crystals' ionisation energies in HSE06, one-shot or self-consistent, against 9 from photoemission on oxides and GaN: 7% off on average (our mark is 10%), and 3 are too large in size; the changes between them are 71% off (mark 50%), and 24 of 27 go the right way. This missed our marks.", "A search with twice the effort, from another seed, found a lower form, by over 0.02 J/m², in 0 of 40 bare films that keep their phase. The largest gain was 0.00 J/m², or 0% of their mean surface energy.", "The records give the forms so found, but a film with no such start may have missed as much.", "In PBEsol, Quantum ESPRESSO's energies for each area differ from VASP's by 1.1% on average, in 82 of our bare films.", "On average over the 16 of our bare SnO2 films that had both, one-shot HSE06 differs from self-consistent HSE06 by 1.1% in the energy for each area, +0.05 eV (+0.6%) in the ionisation energy and +0.01 eV (+0.5%) in the gap."], "thickness_at_the_crystal's_density_nm": 1.46, "r²SCAN+rVV10_phase": "Of the 60 bonds that its middle has as cut, it has broken 0, and it has made 0 new. As vectors they lie 0.07 Å from the crystal's. The coordination there is 6.0. So it keeps its phase.", "energies": {"about": "The film's energy over that of its crystal, for the area of its two faces, so it's their mean.", "surface_energy_J_per_m2": {"r²SCAN+rVV10": 1.715, "r²SCAN": 1.506, "PBEsol": 1.349, "LDA": 1.529, "one-shot HSE06": 1.401, "spread_as_percent_of_the_main_value": 21}, "the_compound's_usual_phase": "rutile (P4₂/mnm)", "the_film's_energy_over_that_phase's_crystal_meV_per_cation": {"r²SCAN+rVV10": 560.9, "r²SCAN": 506.7, "PBEsol": 451.3, "LDA": 500.1, "one-shot HSE06": 484.0}, "its_own_crystal's_part_of_that_meV_per_cation": {"r²SCAN+rVV10": 41.3, "r²SCAN": 50.4, "PBEsol": 42.4, "LDA": 36.8, "one-shot HSE06": 59.5}}, "r²SCAN+rVV10_stress": {"about": "The film's stress beyond its crystal's, as the mean of its two faces. It's positive where a face would shrink, and x is along the cell's first axis.", "surface_stress_N_per_m": {"xx": -1.86, "yy": -1.11, "xy": 0.0}}, "levels_eV": {"the_top's_vacuum_over_the_bottom's": {"r²SCAN+rVV10": 0.01, "r²SCAN": 0.01, "PBEsol": 0.0, "LDA": 0.0}, "about_the_edges": "Against the vacuum beside each face. The film's own edges are its last filled and first empty levels, wherever in the film they lie. The crystal's edges are those of the bulk, placed by the mean potential at the middle layers' cations, so they leave out surface states and confinement.", "the_film's_own_edges": {"r²SCAN+rVV10": {"top": {"ionisation_energy": 7.44, "electron_affinity": 5.73}, "bottom": {"ionisation_energy": 7.43, "electron_affinity": 5.72}, "gap": 1.71}, "one-shot HSE06": {"top": {"ionisation_energy": 8.33, "electron_affinity": 5.52}, "bottom": {"ionisation_energy": 8.33, "electron_affinity": 5.52}, "gap": 2.81}}, "the_crystal's_edges": {"r²SCAN+rVV10": {"top": {"ionisation_energy": 7.92, "electron_affinity": 5.82}, "bottom": {"ionisation_energy": 7.91, "electron_affinity": 5.81}, "gap": 2.1}, "one-shot HSE06": {"top": {"ionisation_energy": 8.74, "electron_affinity": 5.57}, "bottom": {"ionisation_energy": 8.74, "electron_affinity": 5.57}, "gap": 3.17}}}, "r²SCAN+rVV10_structure": {"about": "Coordinations are Hoppe's effective ones, with their weighted bond lengths. An anion's charge is Bader's, with its hydrogens'. A face's anions are those down to 1.2 Å under its outer layer of cations.", "space_group_within_0.05_A": "P2_1/c", "its_cut_leaves_two_like_faces": true, "the_crystal": {"coordination": 6.0, "bond_A": 2.063, "bader_charge_e": 2.6, "anions": ["8 O on 3 cations at 2.07 Å, -1.30 e"]}, "layers_of_cations_from_the_top": {"coordination": [5.4, 6.0, 6.0, 5.4], "bond_A": [2.047, 2.059, 2.059, 2.047], "bader_charge_e": [2.52, 2.6, 2.6, 2.52]}, "spacings_between_them_A": [3.622, 3.623, 3.622], "their_changes_from_the_crystal's_percent": [-0.6, -0.6, -0.6], "each_face's_anions_and_any_foreign_ones_inside": {"top": ["2 O on 2 cations at 2.00 Å, -1.19 e", "4 O on 3 cations at 2.06 Å, -1.27 e"], "bottom": ["2 O on 2 cations at 2.00 Å, -1.19 e", "4 O on 3 cations at 2.06 Å, -1.27 e"]}, "cell_A": [[5.23, 0.0, 0.0], [0.0, 7.427, 0.0], [0.0, 0.0, 27.4]], "fractional_positions": {"O": "0.9411 0.2575 0.7439; 0.5581 0.7574 0.7438; 0.4246 0.3820 0.7189; 0.0747 0.8820 0.7189; 0.5722 0.0717 0.6847; 0.9270 0.5717 0.6846; 0.0730 0.1980 0.6508; 0.4262 0.6980 0.6508; 0.5819 0.3544 0.6131; 0.9172 0.8545 0.6131; 0.4193 0.9874 0.5826; 0.0797 0.4874 0.5826; 0.5783 0.6731 0.5493; 0.9207 0.1731 0.5493; 0.0754 0.8035 0.5210; 0.4235 0.3035 0.5210; 0.5753 0.9573 0.4790; 0.9235 0.4574 0.4790; 0.0781 0.0877 0.4507; 0.4205 0.5877 0.4506; 0.5795 0.2734 0.4174; 0.9191 0.7734 0.4174; 0.4169 0.9064 0.3869; 0.0816 0.4063 0.3869; 0.9258 0.0627 0.3492; 0.5727 0.5627 0.3492; 0.0719 0.6890 0.3154; 0.4266 0.1890 0.3154; 0.5743 0.8787 0.2811; 0.9242 0.3787 0.2811; 0.4408 0.5033 0.2561; 0.0577 0.0033 0.2561", "Sn": "0.2342 0.1316 0.7158; 0.2650 0.6316 0.7158; 0.7544 0.3251 0.6808; 0.7448 0.8251 0.6808; 0.2461 0.7332 0.5867; 0.2529 0.2332 0.5867; 0.7498 0.4287 0.5456; 0.7491 0.9287 0.5455; 0.2497 0.3321 0.4544; 0.2490 0.8321 0.4544; 0.7459 0.0277 0.4133; 0.7527 0.5277 0.4133; 0.2444 0.9356 0.3192; 0.2541 0.4356 0.3192; 0.7339 0.6292 0.2842; 0.7647 0.1292 0.2842"}}, "run_times": ["a crystal's r²SCAN+rVV10 relaxation in VASP, with steps from PET-MAD, 2 runs (6 to 12 atoms): 398 to 861 s each on 16 vCPUs (AMD EPYC).", "a search of the faces with the learned potential PET-MAD, 3 runs (48 atoms): 135 to 219 s each on 16 vCPUs (AMD EPYC).", "a film's r²SCAN+rVV10 relaxation in VASP, with steps from PET-MAD (48 atoms): 1,055 s on 16 vCPUs (AMD EPYC).", "relaxations with the learned potential PET-MAD (48 atoms): 19 s on 8 vCPUs (AMD EPYC).", "a film's single points in VASP, in r²SCAN+rVV10, r²SCAN, PBEsol and the LDA, with Bader's charges by critic2 (48 atoms): 1,788 s on 16 vCPUs (Intel Xeon).", "a film's one-shot HSE06 single point in VASP, after one in r²SCAN+rVV10 (48 atoms): 2,035 s on 16 vCPUs (Intel Xeon).", "a crystal's single points in VASP, in r²SCAN+rVV10, r²SCAN, PBEsol and the LDA, with Bader's charges by critic2 (12 atoms): 694 s on 8 vCPUs (AMD EPYC).", "a crystal's one-shot HSE06 single point in VASP, after one in r²SCAN+rVV10, 3 runs (6 to 12 atoms): 343 to 793 s each on 16 vCPUs (AMD EPYC).", "a crystal's single points in VASP, in r²SCAN+rVV10, r²SCAN, PBEsol and the LDA, with Bader's charges by critic2, 2 runs (6 to 12 atoms): 265 to 864 s each on 16 vCPUs (Intel Xeon)."]}